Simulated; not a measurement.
{"material": "amorphous Al₇₆Si₁₂Zr₁₂ oxide", "nominal_atomic_percent": {"Al": 29.01, "O": 61.83, "Si": 4.58, "Zr": 4.58}, "how_its_cells_were_made": "The learned potential PET-MAD-S 1.6 cooled 6 melts of about 99 atoms (starting temperature 2900 to 3500 K) at 64 to 77 K/ps, with its pressure corrected to DFT's, to 45% of their starting temperature, and then to 300 K in a few ps. VASP, in r²SCAN+rVV10 without spin, then relaxed each glass's atoms and volume at 0 K. Springs kept the hot anions from pairing. So fast a quench leaves more disorder than a real glass has, and the composition may really crystallise or unmix.", "cell": "Number 2 of 6. One cell's values scatter about the glass's.", "atoms_in_the_cell": {"Al": 30, "O": 63, "Si": 5, "Zr": 4}, "structure": {"method": "A learned potential's quench, last relaxed in r²SCAN+rVV10 by our DFT code.", "cubic_cell_side_angstrom": 10.592, "positions_angstrom": {"Al": [[7.57, 1.91, 1.98], [0.92, 5.09, 0.4], [8.64, 4.69, 1.5], [6.33, 8.77, 2.91], [0.34, 4.03, 3.37], [6.8, 7.15, 0.49], [8.16, 6.86, 3.24], [0.24, 7.52, 7.97], [0.14, 8.44, 0.32], [4.73, 9.29, 5.2], [3.34, 3.48, 3.7], [2.56, 6.1, 2.56], [7.65, 7.11, 7.76], [4.82, 0.67, 2.41], [2.67, 7.52, 5.82], [9.21, 9.74, 2.09], [5.9, 1.51, 7.72], [8.53, 8.97, 9.4], [6.58, 4.55, 6.82], [8.5, 1.24, 8.97], [9.76, 3.66, 6.09], [1.73, 8.69, 3.01], [9.14, 4.93, 8.85], [2.07, 1.2, 3.11], [6.63, 3.58, 9.93], [2.25, 0.27, 0.32], [0.2, 6.62, 4.96], [10.39, 2.06, 1.11], [7.26, 3.88, 4.29], [5.61, 6.4, 4.99]], "O": [[3.42, 3.57, 5.38], [9.36, 6.42, 7.9], [5.46, 6.06, 0.49], [7.0, 2.38, 3.53], [1.62, 2.86, 3.53], [7.25, 0.71, 6.99], [10.0, 3.76, 7.84], [1.11, 3.26, 0.24], [7.49, 3.42, 0.88], [7.56, 10.42, 9.56], [6.42, 7.12, 3.61], [7.39, 7.55, 9.47], [7.34, 4.75, 8.67], [8.12, 6.48, 1.43], [2.24, 10.19, 3.7], [9.18, 10.27, 5.63], [3.99, 5.83, 9.03], [10.24, 2.12, 5.46], [0.08, 4.79, 4.99], [2.95, 5.94, 6.61], [0.85, 6.85, 0.2], [4.34, 8.76, 9.67], [4.78, 0.61, 8.75], [9.06, 9.01, 0.5], [8.03, 8.94, 3.04], [2.89, 7.76, 1.98], [9.8, 3.38, 2.19], [2.92, 5.46, 0.65], [1.75, 7.18, 4.12], [5.07, 9.88, 3.5], [0.83, 7.54, 6.33], [1.95, 7.28, 8.57], [0.97, 5.3, 2.3], [2.66, 2.47, 7.6], [4.29, 7.55, 4.97], [3.73, 5.04, 3.16], [8.02, 3.87, 5.96], [3.37, 9.2, 6.41], [9.66, 4.9, 10.52], [7.03, 2.21, 8.98], [4.91, 3.63, 10.26], [9.08, 0.92, 1.9], [9.3, 7.15, 4.47], [9.73, 1.92, 10.08], [1.73, 9.24, 0.07], [0.2, 8.91, 2.2], [5.33, 3.26, 7.29], [3.79, 1.87, 3.08], [1.23, 1.03, 1.55], [6.26, 0.85, 1.4], [4.41, 1.18, 6.33], [8.1, 8.8, 7.47], [6.12, 8.64, 1.15], [6.44, 9.29, 5.58], [1.9, 0.87, 9.32], [5.88, 4.68, 5.05], [8.19, 4.97, 3.28], [6.5, 6.38, 6.68], [3.88, 0.19, 0.95], [1.2, 0.23, 6.49], [9.83, 1.08, 7.82], [1.59, 4.74, 8.83], [10.26, 8.71, 9.06]], "Si": [[3.9, 2.75, 6.58], [4.34, 5.1, 10.48], [10.26, 0.74, 6.29], [7.72, 9.92, 6.32], [2.6, 5.81, 8.15]], "Zr": [[2.89, 0.26, 7.56], [5.57, 10.19, 10.33], [2.95, 7.64, 10.48], [0.89, 2.68, 8.93]]}}, "density": {"method": "The volume that VASP's r²SCAN+rVV10 gave after the learned potential's quench.", "known_error": "It was 4% from the measured density (root mean square) in 45 oxide glasses and dense films.", "g_per_cm3": 3.25}, "thermal_conductivity": {"method": "Calculated by the harmonic theory of Allen and Feldman, in r²SCAN+rVV10 without spin, by our plane-wave PAW DFT code. That relaxed the cell's atoms again at its volume, to 0.003 eV/Å, and found its force constants by perturbation theory, at 500 eV and Γ. They were interpolated to 4×4×4 wavevectors, with the long-ranged forces of the Born charges. A mode's diffusivity sums its couplings to the others by the heat flux, and we gave that sum's delta function a Gaussian's standard deviation of 1.5 meV, which is four spacings of the lower half of the modes. The modes have Bose–Einstein statistics, and the structure is frozen at every temperature. Anharmonicity, the long free paths of sound waves, any electrons' heat and a film's interfaces are left out.", "known_error": "It usually reads low, and it failed its check on films. For about 55 bulk oxide glasses at room temperature, it gave a median 0.8 of the measured value, and 0.65 to 1.1 for eight in ten. About a quarter of those were measured as diffusivities, which we multiplied by our own heat capacities. For 19 oxide and nitride films the median was 0.8 too, but that range was 0.5 to 1.6, and it predicted the changes between one laboratory's films no better than assuming none. In–Zn and In–Ga–Zn oxides read 0.45 to 0.75, and no oxide of Hf or Zr could be checked. Other temperatures are nearly unchecked, and the cold values can be much lower still, as Si₃N₄'s was at 100 K.", "at_300_k_w_per_m_k": 1.15, "along_x_y_and_z_at_300_k_w_per_m_k": [1.2, 1.22, 1.05], "by_temperature_w_per_m_k": {"100 K": 0.475, "150 K": 0.725, "200 K": 0.913, "250 K": 1.05, "300 K": 1.15, "400 K": 1.29, "500 K": 1.36, "600 K": 1.41}}, "dielectric_response": {"method": "Perturbation theory in r²SCAN+rVV10 by our DFT code, on a shifted 2×2×2 mesh, with the ions' part from the harmonic modes at Γ. One soft mode can dominate that part in a cell.", "known_error": "These weren't themselves checked against measurements. In 356 oxide cells both constants were a median 2% above those of a method in VASP, whose static constant erred by about 25% against measured oxides. That one was 1.6 to 1.8 times too high for five of nine films with much La or Zr, and only 0.4 to 0.6 of the four highest measured constants, those of Nb₂O₅, SrTa₂O₆, LaLuO₃ and a bismuth borate.", "electronic_dielectric_constant": 2.89, "static_dielectric_constant": 9.74, "mean_born_charges_e": {"Al": 2.76, "O": -1.86, "Si": 3.16, "Zr": 4.59}}, "run_times": ["r²SCAN+rVV10 relaxation, perturbation theory with a field and Allen–Feldman sums in our DFT code (102 atoms): 349 s on 16 vCPUs (AMD EPYC)."]}